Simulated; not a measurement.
{"formula": "Cs5RbF6", "space_group": "C2/m", "property": "band gap", "method": {"name": "HSE06, without phonons or spin–orbit coupling, but for the values that name the coupling", "program": "dft"}, "notes": ["Coordinates of k are in the reciprocal axes of the conventional cell."], "structure": {"cell": {"a": 7.291, "b": 12.625, "c": 7.285, "beta": 109.5}, "sites": [["Cs", "2a", 0, 0, 0], ["Cs", "4g", 0, 0.3328, 0], ["Cs", "4h", 0, 0.1666, 0.5], ["Rb", "2d", 0, 0.5, 0.5], ["F", "4i", 0.2604, 0, 0.7447], ["F", "8j", 0.2418, 0.3394, 0.7437]], "relaxed_in": "r²SCAN", "starting_structure": "a calculated one from the Alexandria database"}, "values": {"band_gap_eV": 7.29, "gap_type": "indirect", "valence_top_at": "zone-boundary point k = (0, 1, 0)", "conduction_bottom_at": "Γ", "least_direct_gap_eV": 7.35, "least_direct_gap_at": "Γ", "band_gap_with_spin_orbit_eV": 7.27}, "ground_state": {"method": "r²SCAN", "program": "dft", "energy_above_hull_meV_per_atom": 4, "band_gap_eV": 6.15, "magnetic_order": "none"}, "notes_on_the_results": {"notes": ["The gap with spin–orbit coupling is HSE06's, less the 0.02 eV that the coupling takes from the gap in r²SCAN on this structure."], "on_the_method": {"known_error": "In our tests on 19 halides to which it gave over 6 eV, HSE06 was 2 eV narrower than the measured gap on average."}}, "run_times": {"this_property": ["HSE06 single point with band energies (12 atoms, 3×3×3 k-mesh, bands at 8 k-points): 17 s on 16 vCPUs (Intel Xeon).", "r²SCAN+SOC single point with band energies (12 atoms, 36 k-points, with a search for the band edges over many further k-points): 13 s on 16 vCPUs (Intel Xeon).", "Together these used 8.0 vCPU-minutes.", "Of these, the runs added for a study of the band edges with spin–orbit coupling (methods run: r²SCAN+SOC) used 3.5 vCPU-minutes.", "A calculation may also rest on runs that weren't added for it."]}}